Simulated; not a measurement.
{"formula": "MgSb2", "space_group": "Immm", "property": "optical response and colour of a metal", "method": {"name": "r²SCAN+rVV10", "program": "dft", "known_error": "In our tests on 21 metals, its reflectance near 633 nm missed the measured one by 4 percentage points in the median, but by 19 to 28 in copper, TiN and AuAl₂, and in an earlier test by 38 in VN."}, "notes": ["The spectrum is that of independent particles, without local fields or spin–orbit coupling. The free electrons' damping isn't calculated, but taken as 0.1 eV. The transitions between bands are smeared by 0.1 eV, and their lifetimes, which would smooth peaks and dips, are left out.", "A reflectance is a flat surface's at normal incidence, and the colour is that of its mirror reflection in daylight. They and ε are means over polarisations. The film is free-standing and has that mean ε, and the sunlight is AM1.5G. The sphere is far smaller than the wavelength, and a value for a range is a mean over photon energy. The dip is the lowest clear local minimum from 390 to 750 nm, and its place is only rough.", "The lowest plasmon is taken as the first energy at which ε₁ rises through zero with an ε₂ under 2, or under 5 if that zero is sharp. The strongest peak of energy loss can lie far higher. Over 8 eV ε₁ often grazes zero, so the plasmon can be many eV wide, and another zero could have counted. Its energy hasn't been tested against measurement."], "caution": "The crystal's structure or ground state is in some doubt; see the notes after the results.", "values": {"unscreened_plasma_energy_of_free_electrons_eV": 5.45, "least_unscreened_plasma_energy_over_polarisations_eV": 4.93, "polarisation_of_plasmon_and_onset": "along c", "lowest_plasmon_eV": 15.22, "interband_onset_eV": null, "reflectance_percent": {"450 nm": 65, "550 nm": 63, "633 nm": 64, "650 nm": 64}, "permittivity_at_633_nm": {"ε1": -7.9, "ε2": 30}, "dip_in_reflectance": {"wavelength_nm": 520, "reflectance_percent": 62}, "interband_ε2": {"0.5 eV": 39, "0.75 eV": 44, "1 eV": 42, "1.25 eV": 35, "1.5 eV": 35, "2 eV": 29, "3 eV": 16, "5 eV": 5.7}, "plasmonic_quality_−ε1/ε2_at_633_nm": 0.26, "colour_CIELAB": {"L*": 83, "a*": 1, "b*": -2, "C*": 2}, "sunlight_absorbed_by_an_opaque_piece_percent": 33, "daylight_through_a_10_nm_film_percent": 16, "width_of_hyperbolic_range_eV": 0.0, "absorption_of_a_small_sphere_in_water_um2_per_um3": {"400 to 700 nm": 11, "700 to 1350 nm": 4.0}, "mean_interband_ε2_from_800_to_2500_nm": 39}, "structure": {"cell": {"a": 5.345, "b": 5.959, "c": 9.741}, "sites": [["Mg", "4i", 0, 0, 0.3291], ["Sb", "2a", 0, 0, 0], ["Sb", "2d", 0.5, 0, 0.5], ["Sb", "4j", 0.5, 0, 0.1701]], "relaxed_in": "r²SCAN+rVV10", "starting_structure": "a calculated one from the Alexandria database"}, "ground_state": {"method": "r²SCAN+rVV10", "program": "dft", "energy_above_hull_meV_per_atom": 140, "magnetic_order": "none"}, "notes_on_the_results": {"notes": ["The free electrons' plasma energy is 5.45 eV (4.9 along a, 5.0 along b and 6.3 along c). The plasmon is given for light polarised along c, where the crystal conducts best. With the transitions between bands, the lowest plasmon lies at 15.22 eV, where that polarisation's ε₁ rises through zero and ε₂, with the free electrons' part, is 0.20.", "Up to 8 eV, the mean ε₂ of the transitions between bands has a local peak of 47 at 0.8 eV. For light polarised along c, the ε₂ of the transitions between bands is already over 1 at 0.3 eV, the lowest energy that is looked at, so no onset is given. A clear window, in which it stays under 1 just above the plasmon, is looked for only where the plasmon lies under 5 eV.", "At 633 nm, by axis, ε is −6.2 + 42i along a, −3.5 + 16i along b and −14 + 32i along c. Depending on the polarisation, it reflects 67% along a, 55% along b and 69% along c, a contrast of 15 points by the unrounded values.", "The absorption of a small sphere of it in water has no strong, clear peak between 0.5 and 5 eV, but rises to 77 μm² per μm³ by 5 eV. The sphere's plasmon needs ε₁ near −3.5 and a small ε₂.", "From 0.78 eV to 1.88 eV, ε₁ is negative for one polarisation and positive for another. But to count as hyperbolic it has to be larger in size than ε₂ in both, and no such range is 0.05 eV wide. Within that stretch it comes nearest at 1.16 eV, where ε is 14 + 37i along a, −24 + 29i along b and −17 + 53i along c.", "The remaining notes are on the crystal's structure and ground state.", "The crystal's relaxation began in space group C2/m with 6 atoms in the primitive cell, and ended within 0.03 Å of the higher symmetry of space group Immm.", "Another structure of this formula, one built by analogy with a form of BaSb₂, in space group P2_1/m, lies 14 meV per atom below the crystal."]}, "run_times": {"this_property": ["r²SCAN+rVV10 single point with independent-particle optics (6 atoms, 432 k-points, 44 empty bands): 34 min on 4 vCPUs (AMD EPYC)."]}}